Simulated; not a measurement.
{"formula": "ZrTi2Ni", "space_group": "Cmcm", "property": "orbital make-up of the electronic states", "method": {"name": "r²SCAN, with Löwdin's projections of the states", "program": "our DFT code", "known_error": "In our tests on 61 crystals, our DFT code and VASP agreed within 0.05 eV on a centre and 1 point on a share nine times in ten, but another choice of orbitals often changes a share by 10 to 60% of itself, and typically moves a centre by 0.1 eV, or by 0.3 for an early metal's d and 0.7 for a metal's p."}, "notes": ["Our DFT code projects the states on free atoms' orbitals, made orthogonal by Löwdin's method, and our own script averages over energy, so counts and shares are approximate.", "A shell's centre is the mean energy of the middle 80% of its filled states, over all its element's atoms, and its marks are the means around their 10% and 90% points. Its count includes its share of the bonds, so a formally empty shell has one too.", "Energies are from the Fermi level, and states are counted down to −12 eV, or −17 for Zr 4d and Ti 3d. A shell may have gaps between its marks, so its centre is a mean and needn't be a level. Weight in a distant band can pull a mark far out, and the centre too.", "Densities of states are of both spins, and are converged to about 5%, except beside narrow peaks and in dips. Those at the Fermi level are averaged over about 0.1 eV, so beside a steep edge they take in its tail.", "The rest of the states lies in shells that aren't named, such as most elements' outer s, or in no orbital, as between the atoms. Most metals' empty p shells aren't projected on, so their neighbours' counts and shares take in part of that weight."], "structure": {"cell": {"a": 4.176, "b": 10.085, "c": 6.431}, "sites": [["Zr", "4c", 0, 0.0543, 0.25], ["Ti", "8f", 0, 0.358, 0.0382], ["Ni", "4c", 0, 0.7873, 0.25]], "relaxed_in": "r²SCAN", "starting_structure": "a calculated one from the Alexandria database"}, "values": {"filled_shells": {"Zr 4d": {"electrons_per_atom": 3.2, "centre_eV": -1.58, "lower_mark_eV": -3.5, "upper_mark_eV": -0.3}, "Ti 3d": {"electrons_per_atom": 2.9, "centre_eV": -1.59, "lower_mark_eV": -3.3, "upper_mark_eV": -0.3}, "Ni 3d": {"electrons_per_atom": 8.7, "centre_eV": -2.79, "lower_mark_eV": -3.3, "upper_mark_eV": -1.7}}, "states_at_the_fermi_level_per_eV_per_atom": 0.65, "mean_states_per_eV_per_atom_in_ranges_from_the_fermi_level": {"−1.5 to 0 eV": 1.14, "−0.3 to 0 eV": 0.93, "0 to 0.3 eV": 0.69, "0 to 1.5 eV": 1.23}, "shares_at_the_fermi_level_percent": {"Ti 3d": 54, "Zr 4d": 22, "Ni 3d": 9, "the rest": 15}, "states_at_the_fermi_level_per_eV_per_atom_of_its_element": {"Zr 4d": 0.57, "Ti 3d": 0.7, "Ni 3d": 0.24}}, "ground_state": {"method": "r²SCAN", "program": "our DFT code", "energy_above_hull_meV_per_atom": 16, "magnetic_order": "none"}, "notes_on_the_results": {"notes": ["Within 1.5 eV of the Fermi level the density of states, per eV and atom and averaged over about 0.1 eV, is highest (1.75) at +0.60 eV. Within 1.5 eV of the Fermi level it is lowest (0.61) at +0.05 eV."]}, "run_times": {"this_property": ["Our DFT code, r²SCAN single point with density of states (8 atoms, 486 k-points, 2,890-point k-mesh for the density of states): 29 s on 16 vCPUs (AMD EPYC)."]}}